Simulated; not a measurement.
{"formula": "NaPrP2S6", "space_group": "P2_1/c", "property": "orbital make-up of the electronic states", "method": {"name": "r²SCAN, with Löwdin's projections of the states", "program": "our DFT code", "known_error": "In our tests on 61 crystals, our DFT code and VASP agreed within 0.05 eV on a centre and 1 point on a share nine times in ten, but another choice of orbitals often changes a share by 10 to 60% of itself, and typically moves a centre by 0.1 eV, or by 0.3 for an early metal's d and 0.7 for a metal's p."}, "notes": ["Our DFT code projects the states on free atoms' orbitals, made orthogonal by Löwdin's method, and our own script averages over energy, so counts and shares are approximate.", "A shell's centre is the mean energy of the middle 80% of its filled states, over all its element's atoms, and its marks are the means around their 10% and 90% points. Its count includes its share of the bonds, so a formally empty shell has one too.", "Energies are from the valence-band top, and states are counted down to −17 eV. A shell may have gaps between its marks, so its centre is a mean and needn't be a level. Weight in a distant band can pull a mark far out, and the centre too.", "The shares of the highest filled and the lowest empty state are means over any states that are degenerate with them. Those within 0.3 eV can differ, since a flatter band nearby can outweigh that state.", "The rest of the states lies in shells that aren't named, such as most elements' outer s, or in no orbital, as between the atoms. Most metals' empty p shells aren't projected on, so their neighbours' counts and shares take in part of that weight.", "The d shell of Pr is wide enough to take in part of the neighbours' states, so its weight in the filled states can be too high.", "The remaining notes are on the crystal's structure and ground state.", "Pr is calculated as trivalent, with its 4f electrons held in the core, so their moment and levels are left out. Its PAW file is pslibrary's, regenerated with an added f projector that was set by agreement with VASP.", "The gap in r²SCAN is usually too narrow, but the 4f levels that are left out, above all Pr's and Tb's, can really lie inside a wide gap, and make the real one narrower still."], "values": {"filled_shells": {"Pr 5d": {"electrons_per_atom": 1.7, "centre_eV": null, "lower_mark_eV": null, "upper_mark_eV": -0.7}, "P 3p": {"electrons_per_atom": 2.9, "centre_eV": null, "lower_mark_eV": null, "upper_mark_eV": -2.6}, "S 3p": {"electrons_per_atom": 4.6, "centre_eV": -2.05, "lower_mark_eV": -5.4, "upper_mark_eV": -0.4}}, "shares_within_0.3_eV_of_the_valence_band_top_percent": {"S 3p": 91, "P 3p": 3, "Pr 5d": 2, "the rest": 4}, "shares_within_0.3_eV_of_the_conduction_band_bottom_percent": {"Pr 5d": 44, "S 3p": 21, "P 3p": 11, "the rest": 24}, "shares_of_the_highest_filled_state_percent": {"S 3p": 90, "P 3p": 4, "Pr 5d": 2, "the rest": 4}, "shares_of_the_lowest_empty_state_percent": {"Pr 5d": 42, "S 3p": 24, "P 3p": 8, "the rest": 25}}, "structure": {"cell": {"a": 11.769, "b": 7.469, "c": 11.222, "beta": 112.03}, "sites": [["Na", "4e", 0.1424, 0.1137, 0.3735], ["Pr", "4e", 0.3428, 0.6092, 0.5875], ["P", "4e", 0.1925, 0.6147, 0.2446], ["P", "4e", 0.3233, 0.1011, 0.7467], ["S", "4e", 0.0912, 0.5084, 0.3354], ["S", "4e", 0.1158, 0.6929, 0.0603], ["S", "4e", 0.2155, 0.211, 0.1294], ["S", "4e", 0.3033, 0.6854, 0.848], ["S", "4e", 0.4059, 0.1868, 0.9313], ["S", "4e", 0.4468, 0.5192, 0.1844]], "relaxed_in": "r²SCAN", "starting_structure": "a measured one from the Crystallography Open Database"}, "ground_state": {"method": "r²SCAN", "program": "our DFT code", "energy_above_hull_meV_per_atom": 0, "magnetic_order_without_4f_moments": "none"}, "notes_on_the_results": {"notes": ["Part of Pr 5d lies far down, among the s bands, which pull its lower mark down to −10.7 eV, and can pull its centre too, which comes out at −2.87 eV, so neither is given as a value.", "Part of P 3p lies far down, among the s bands, which pull its lower mark down to −12.7 eV, and can pull its centre too, which comes out at −6.92 eV, so neither is given as a value."]}, "run_times": {"this_property": ["Our DFT code, r²SCAN single point with density of states (40 atoms, 36 k-points, 240-point k-mesh for the density of states): 3.5 min on 16 vCPUs (AMD EPYC)."]}}